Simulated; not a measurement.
{"formula": "YMg3Ag", "space_group": "P2_1/m", "property": "Bader charges", "method": {"name": "r²SCAN, with Bader's analysis of the density", "program": "our DFT code", "known_error": "In our tests on over 100 crystals, our DFT code's and VASP's mean charges of an element differed by 0.01 e in the median, and by about 0.3 e at most, in perchlorates, where our DFT code's match a calculation with all the electrons."}, "notes": ["Sites are numbered by element in the order of the structure's list, and are given only where an element's atoms differ by 0.05 e or more.", "A Bader charge is not an oxidation state: in a salt it's usually smaller, and in an alloy it also counts how the atoms share the space.", "Our own script averages the atoms' charges, and gives any maximum of the density on a bond between two like atoms of a non-metal or metalloid to those atoms.", "Electrons between the atoms, as in an electride, count as an atom's unless the density has a maximum there."], "values": {"mean_charges_e": {"Y": 1.45, "Mg": 0.57, "Ag": -3.17}, "charges_of_unlike_sites_e": {"Mg1": 0.16, "Mg2": 0.78}, "mean_basin_volumes_Å3": {"Y": 20.0, "Mg": 17.3, "Ag": 45.0}}, "structure": {"cell": {"a": 5.656, "b": 5.854, "c": 7.565, "beta": 111.05}, "sites": [["Y", "2e", 0.0939, 0.25, 0.379], ["Mg", "2e", 0.0426, 0.25, 0.9017], ["Mg", "4f", 0.5024, 0.0018, 0.8027], ["Ag", "2e", 0.6728, 0.25, 0.5409]], "relaxed_in": "r²SCAN", "starting_structure": "a calculated one from the Alexandria database"}, "ground_state": {"method": "r²SCAN", "program": "our DFT code", "energy_above_hull_meV_per_atom": 42, "magnetic_order": "none"}, "run_times": {"this_property": ["Our DFT code, r²SCAN single point with Bader charges (10 atoms, 392 k-points): 17 s on 16 vCPUs (AMD EPYC)."]}}